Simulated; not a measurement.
{"formula": "V4CrAl3", "space_group": "Pmmm", "property": "plasma frequency and Fermi velocity", "method": {"name": "r²SCAN", "program": "The DFT code and BoltzTraP2 26.3.1", "known_error": "In our tests on 28 metals, its plasma frequencies missed the measured ones by 13% in the median and were mostly too high, most of all in the magnets Fe and FeSn, at 1.7 and 2.6 times the measured."}, "notes": ["BoltzTraP2 interpolated the bands from 1125 irreducible k-points. The sums over the Fermi surface are at 300 K, without spin–orbit coupling. The plasma frequency is Drude's, unscreened. All electrons are taken to have one mean free path λ, which isn't calculated. Correlations that make electrons heavier are left out.", "These are the figures of the magnetic order that is given, and can change much with that order.", "The remaining notes are on the crystal's structure and ground state.", "r²SCAN puts the magnetic metals Cr, Fe and Co too low in energy beside many of their compounds, so one that has been made can seem unstable, most of all where that element is among its competing phases.", "r²SCAN can give a metal moments that are too large, or that the real one lacks, and can choose the wrong order.", "r²SCAN's large moments on V made several metals' volumes over 5% too large in our tests."], "structure": {"cell": {"a": 3.387, "b": 4.079, "c": 8.315}, "sites": [["V", "2q", 0, 0, 0.2483], ["V", "2t", 0.5, 0.5, 0.2574], ["Cr", "1b", 0.5, 0, 0], ["Al", "1d", 0.5, 0, 0.5], ["Al", "1e", 0, 0.5, 0], ["Al", "1g", 0, 0.5, 0.5]], "relaxed_in": "r²SCAN", "starting_structure": "a calculated one from the Alexandria database"}, "values": {"plasma_frequency_eV": 2.39, "rms_fermi_velocity_1e5_m_per_s": 2.23, "resistivity_times_mean_free_path_1e-16_ohm_m2": 21.3, "lowest_plasma_frequency_eV": 1.41, "highest_plasma_frequency_eV": 2.79, "resistivity_times_mean_free_path_along_best_axis_1e-16_ohm_m2": 15.9, "resistivity_times_mean_free_path_along_worst_axis_1e-16_ohm_m2": 58.9}, "ground_state": {"method": "r²SCAN", "program": "dft", "energy_above_hull_meV_per_atom": 81, "magnetic_order": "antiferromagnetic"}, "notes_on_the_results": {"notes": ["The plasma frequency is 2.79 eV along a, 2.72 along b and 1.41 along c, with a root mean square of 2.39. On their own k-mesh, these sums have 0.63 states per eV and atom at the Fermi level.", "The resistivity times λ is 15.9 × 10⁻¹⁶ Ω m² along a, 16.3 along b and 58.9 along c, with a harmonic mean of 21.3."]}, "run_times": {"this_property": ["r²SCAN single point with band energies, 8 runs (16 atoms, 396 k-points, spin-polarised): from 19 s (bands at 75 k-points) to 61 s (bands at 320 k-points) on 16 vCPUs (AMD EPYC), summing to 4.4 min.", "BoltzTraP2, band interpolation and Boltzmann transport, 4 runs (16 atoms, 26 bands): from 6 s (176 irreducible k-points) to 11 s (1,125 irreducible k-points) on 4 vCPUs (Intel Xeon), summing to 30 s.", "Together these used 73 vCPU-minutes."]}}